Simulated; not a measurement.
{"formula": "La3TaO7", "space_group": "Cmmm", "property": "electronic permittivity and Born charges", "method": {"name": "HSE06 perturbation theory, with the ions held, on the structure from r²SCAN", "program": "dft", "known_error": "In our tests of HSE06 on 19 crystals without moments, the electronic permittivity was typically 2% from the measured one, and at worst 35% too low."}, "notes": ["The indices and the reflectance, at normal incidence, hold well below the gap and above the vibrations, and the polarisability is by Clausius and Mossotti's relation. A single permittivity is a mean over directions, and the single index and the reflectance follow from the mean electronic permittivity. The principal indices are listed lowest first, and the birefringence is their spread.", "Tensors have x along a and y in the plane of a and b, and a Born tensor is that of the atom at its site's listed position, with a row for each direction of the field. An element's sites are numbered in the structure's order.", "The values leave out spin–orbit coupling.", "The remaining notes are on the crystal's structure and ground state.", "In a wide-gap oxide of Ti, V, Nb, Ta, Mo or W, the gap in r²SCAN is typically 0 to 15% below the measured edge of absorption, by our tests.", "With spin–orbit coupling a gap in r²SCAN is usually too narrow, so it needn't be nearer the real one than the gap without."], "caution": "Some of these results are doubtful; see the notes after them.", "values": {"electronic_permittivity": 4.13, "refractive_index": 2.03, "principal_refractive_indices": [2.014, 2.02, 2.06], "birefringence": 0.046, "reflectance_below_the_gap": 0.116, "electronic_polarisability_Å3_per_formula_unit": 20.6, "electronic_permittivity_tensor": [[4.06, 0, 0], [0, 4.08, 0], [0, 0, 4.24]], "born_charges_e": [{"site": "La1", "mean": 4.07, "tensor": [[3.9, 0, 0], [0, 3.72, 0], [0, 0, 4.58]]}, {"site": "La2", "mean": 4.23, "tensor": [[3.93, 0.37, 0], [0.48, 4.52, 0], [0, 0, 4.25]]}, {"site": "Ta", "mean": 7.17, "tensor": [[7.18, 0, 0], [0, 6.3, 0], [0, 0, 8.03]]}, {"site": "O1", "mean": -3.02, "tensor": [[-1.35, 0, 0], [0, -1.55, 0], [0, 0, -6.15]]}, {"site": "O2", "mean": -2.77, "tensor": [[-2.98, 0, 0], [0, -2.79, 0], [0, 0, -2.54]]}, {"site": "O3", "mean": -2.79, "tensor": [[-2.91, 1.08, 0], [1.1, -2.98, 0], [0, 0, -2.47]]}]}, "structure": {"cell": {"a": 7.689, "b": 11.12, "c": 3.957}, "sites": [["La", "2a", 0, 0, 0], ["La", "4f", 0.25, 0.25, 0.5], ["Ta", "2b", 0.5, 0, 0], ["O", "2c", 0.5, 0, 0.5], ["O", "4j", 0, 0.1301, 0.5], ["O", "8p", 0.1905, 0.377, 0]], "relaxed_in": "r²SCAN", "starting_structure": "a calculated one from the Alexandria database"}, "ground_state": {"method": "r²SCAN", "program": "dft", "energy_above_hull_meV_per_atom": 25, "magnetic_order": "none"}, "notes_on_the_results": {"notes": ["The structure's stability wasn't tested in HSE06. In r²SCAN a vibration at Γ is imaginary, at 58i cm⁻¹.", "The remaining notes are on the crystal's structure and ground state.", "The crystal lies 25 meV per atom above another structure of this formula, one from the Materials Project in space group Cmcm."]}, "run_times": {"this_property": ["HSE06 single point (11 atoms, 16 k-points): 7 s on 16 vCPUs (AMD EPYC).", "HSE06 DFPT permittivity and Born charges with their ground state (11 atoms, 16 k-points, further k-points of its own for the field's response): 97 s on 16 vCPUs (Intel Xeon).", "Together these used 28 vCPU-minutes."]}}